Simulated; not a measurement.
{"formula": "Fe3NiN", "space_group": "Pm-3m", "property": "surface energy and work function", "of": {"face": "(1 1 0)", "terminations": ["FeNiN, with 2 Fe at 1.33 Å beneath it as cut", "2 Fe, with FeNiN at 1.33 Å beneath it as cut"]}, "method": {"name": "r²SCAN on a slab", "program": "dft", "known_error": "In our r²SCAN tests on four faces of Fe and Ni, work functions were 0.25 to 1.0 eV too low, and Fe's mean surface energy matched measurement; other magnets' are untested."}, "notes": ["The slab was started in the crystal's magnetic order, and no other was tried at the face.", "The surface stress is rough: in our test on one face of a metal, it went from 0.8 to 1.9 N/m with the mesh and the thickness.", "The moments are sizes, for each element's outermost atoms, however deep those lie. Each is within a sphere whose radius is about 0.4 of its atom's shortest bond, so a change in that bond at the face changes the value by that alone.", "The cut breaks 29.9 Fe–Fe (2.66 Å), 29.9 Fe–Ni (2.66 Å) and 10.0 Fe–N (1.88 Å) bonds per nm², for the two new faces together.", "The slab's two sides differ, so its energy and stress are their means, and any pair of numbers is in the order of the terminations.", "The slab is bare and stoichiometric. A learned potential (PET-OMat) chose its cut and starting positions, from which r²SCAN relaxed it, with its middle held. A reconstruction may have been missed, and no other thickness was tried.", "The remaining notes are on the crystal's structure and ground state.", "r²SCAN can give a metal moments that are too large, or that the real one lacks, and can choose the wrong order."], "caution": "The crystal's structure or ground state is in some doubt; see the notes after the results.", "values": {"mean_surface_energy_J_per_m2": 2.04, "work_function_eV": [4.28, 3.95], "mean_tensile_surface_stress_averaged_over_directions_N_per_m": 0.5, "outer_atoms_move_out_from_slab_middle_A": [{"Ni": -0.36, "Fe": -0.01, "N": 0.12}, {"Fe": -0.17}], "moment_within_spheres_of_topmost_atoms_μB": [{"Ni": 0.91, "Fe": 2.75}, {"Ni": 0.94, "Fe": 2.84}], "their_moment_within_spheres_in_the_crystal_μB": [{"Ni": 0.85, "Fe": 2.57}, {"Ni": 0.85, "Fe": 2.57}]}, "structure": {"cell": {"a": 3.766}, "sites": [["Fe", "3c", 0, 0.5, 0.5], ["Ni", "1a", 0, 0, 0], ["N", "1b", 0.5, 0.5, 0.5]], "relaxed_in": "r²SCAN", "starting_structure": "a calculated one from the Materials Project", "slab": {"atoms": 20, "thickness_A": 10.7, "surface_cell": {"a": 3.77, "b": 5.33, "gamma": 90.0}}}, "ground_state": {"method": "r²SCAN", "program": "dft", "energy_above_hull_meV_per_atom": 57, "magnetic_order": "ferromagnetic"}, "notes_on_the_results": {"notes": ["Another cut of this face gives 1.88 J/m².", "The remaining notes are on the crystal's structure and ground state.", "Learned potentials relaxed some other structures of this formula and put them higher, and DFT didn't calculate them, so one may still be lower."]}, "run_times": {"this_property": ["The learned potential PET-OMat, first guess at the structure, which DFT may not use (5 atoms): 8 s on 4 vCPUs (AMD EPYC).", "The learned potential PET-OMat, screening and relaxations of candidate slabs, 3 runs (at most 96 atoms): from 35 s (1 face) to 2.7 min (7 faces) on 16 vCPUs (AMD EPYC), summing to 4.0 min.", "r²SCAN relaxation in a fixed cell, 5 runs (spin-polarised, cell with vacuum): from 27 s (15 atoms, 100 k-points, 5 steps) to 3.4 min (50 atoms, 28 k-points, 8 steps) on 16 vCPUs (AMD EPYC), summing to 6.8 min.", "r²SCAN single point, 7 runs (spin-polarised): from 22 s (15 atoms, 225 k-points, cell with vacuum) to 2.6 min (50 atoms, 66 k-points, cell with vacuum) on 16 vCPUs (AMD EPYC), summing to 8.9 min.", "r²SCAN single point, 3 runs (5 atoms, spin-polarised): from 26 s (4,050 k-points) to 72 s (4,125 k-points) on 4 vCPUs (AMD EPYC), summing to 2.8 min.", "Together these used 5.5 vCPU-hours.", "These runs were for 5 cuts of its faces together."]}}